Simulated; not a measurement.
{"formula": "LaBO3", "space_group": "P2_1/m", "property": "point defect", "of": {"defect": "F on O's site", "site": ["O", "4f", 0.3421, 0.0173, 0.6721]}, "method": {"name": "HSE06 supercell at one k-point, with the atoms held where r²SCAN left them after a search in PBEsol, and corrected for its size", "program": "VASP 6.6.1, with our DFT code for the band gap and the permittivities, and pydefect 0.10.1 for the correction"}, "notes": ["Charges from +1 to −1 were calculated, in a supercell of 60 atoms whose images lie 10.0 Å apart. There, at one mean-value k-point, away from Γ, VASP relaxed eleven defect structures with PBEsol, and then, with r²SCAN, the best at each charge that the defect held. A relaxation stops, often at its first step in the second functional, once it is predicted to gain under 4 meV more in the first or 8 meV in the second, and that gain is counted. One that runs out of steps may have up to 50 meV left. The size correction (after Kumagai and Oba) uses a static permittivity of 11.9 to 17.5 by axis. Of two sites it is on the one that is lowest at a charge of +1, by 0.05 eV in PBEsol. Its other charges were started only there, and on another site its levels may differ.", "Only the nearest neighbours are listed, so longer bonds may be left out.", "The remaining notes are on the crystal's structure and ground state.", "A real form can lie above another if it is made at high pressure or temperature. DFT can also misrank two forms, as r²SCAN puts rutile above anatase, and hcp Co above bcc.", "The gap in r²SCAN is typically 20 to 30% too narrow, by our tests."], "caution": "Some of these results are doubtful; see the notes after them.", "structure": {"cell": {"a": 4.188, "b": 5.09, "c": 6.339, "beta": 107.87}, "sites": [["La", "2e", 0.12, 0.25, 0.2756], ["B", "2e", 0.4974, 0.25, 0.753], ["O", "2e", 0.8264, 0.25, 0.8836], ["O", "4f", 0.3421, 0.0173, 0.6721]], "relaxed_in": "r²SCAN", "starting_structure": "a measured one from the Crystallography Open Database"}, "values": {"host_band_gap_eV": 6.25, "stable_charges": [1, -1], "transition_levels": [{"charges": "+1/-1", "above_valence_band_eV": 4.77, "below_conduction_band_eV": 1.48}]}, "ground_state": {"method": "r²SCAN", "program": "our DFT code", "energy_above_hull_meV_per_atom": 16, "magnetic_order": "none"}, "notes_on_the_results": {"notes": ["VASP then ran HSE06 on three of the defect's structures and on the perfect cell, with the atoms held. Those are the states that were stable in r²SCAN or might become so, and the hybrid hasn't tested any other charge. The valence-band top is the perfect cell's highest level, moved by r²SCAN's step from its k-point to the true top, and the gap of 6.3 eV is HSE06's by our DFT code.", "As the Fermi level rises through the gap, the defect's charge goes from +1 to −1. (+1/−1) lies 4.77 eV above the valence-band top and 1.48 eV below the conduction-band bottom. It takes more than one electron at once (negative U), and there the charge 0 lies 0.37 eV higher.", "Counting from the valence-band top, the study from r²SCAN's energies, in the same gap, has (+1/−1) at 4.63 eV.", "At a charge of +1, it has 1 B at 1.45 Å, where O had 1 B at 1.37 Å. At a charge of −1, it has 3 La at 2.39 to 2.55 Å, 5 O at 2.49 to 2.82 Å and 2 B at 2.54 to 2.84 Å, where O had 1 B at 1.37 Å, 3 O at 2.37 to 2.88 Å and 2 La at 2.47 to 2.56 Å, and lies 0.6 Å off the site, and one B atom has moved 0.8 Å away from the defect's site.", "Much of the conduction-band bottom lies on La, whose 4f levels r²SCAN misplaces, so the defect's levels are less sure than usual.", "HSE06 often makes so wide a gap too narrow, by a few tenths of an eV or, in the widest, by over 2 eV, so levels may lie further from one edge or both than is given, and one just inside the true gap may be missed.", "The remaining notes are on the crystal's structure and ground state.", "The crystal lies 16 meV per atom above another structure of this formula, a measured one (COD 2208746) in space group Pnma."], "on_the_method": {"known_error": "Twenty donors' levels were 0.13 eV from measured ones on average, but the eight deeper than 0.1 eV were 0.3 off and the worst 1.2."}}, "run_times": {"this_property": ["Our DFT code, r²SCAN single point (10 atoms, 72 k-points): 7 s on 4 vCPUs (AMD EPYC).", "Our DFT code, HSE06 single point with band energies (10 atoms, 40 k-points, bands at 3 k-points): 35 s on 16 vCPUs (AMD EPYC).", "Our DFT code, r²SCAN single point with band energies (10 atoms, 144 k-points, bands at 4 k-points): 9 s on 4 vCPUs (AMD EPYC).", "Our DFT code, r²SCAN DFPT Γ-point phonons, permittivity and Born charges with their ground state (10 atoms, 72 k-points, further k-points of its own for the field's response): 13 s on 16 vCPUs (AMD EPYC).", "pydefect, finite-size charge corrections, 12 runs: 2 to 3 s each on 4 vCPUs, summing to 32 s.", "Its runs, timed or not, include those on the perfect crystal, and the semilocal search for the defect's structures."]}}